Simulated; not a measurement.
{"title": "A matched pair for the selective deposition of Mo: Mo(MeCp)(CO)₂(NO), with SiMe₂(NMe₂)₂ as the inhibitor, on TiN(100) and on Al₂O₃", "precursor": "Mo(MeCp)(CO)₂(NO) [dicarbonyl(methylcyclopentadienyl)(nitrosyl)molybdenum]", "inhibitor": "SiMe₂(NMe₂)₂ [bis(dimethylamino)dimethylsilane]", "co-reactant": "H₂ [hydrogen]", "series": ["Selective deposition: each precursor, after SiMe₂(NMe₂)₂ [bis(dimethylamino)dimethylsilane], on two surfaces. The first is bare TiN(100), and the second is amorphous Al₂O₃ with 7.2 OH per nm²", "Selective deposition: Mo(MeCp)(CO)₂(NO) [dicarbonyl(methylcyclopentadienyl)(nitrosyl)molybdenum], after each inhibitor, on two surfaces. The first is bare TiN(100), and the second is amorphous Al₂O₃ with 7.2 OH per nm²"], "method": "Plane-wave PAW DFT, on periodic slabs. Learned potentials quenched any glass and proposed the poses and paths, and r²SCAN+rVV10 refined the lowest, so it gives the structures, bond lengths and charges. The other functionals' energies are single points on those structures, with hybrids only where the slab has a gap. A lower pose or path may exist, and only a few sorts of first reaction were searched. On a layer those were up to three sorts at what is left of the surface, and one attack on the inhibitor.", "known_errors": "Such calculations failed our test of whether they predict a measured selectivity. A kinetic rule, which we fixed beforehand, turned their energies into a call of growth on one surface, on the other, or with no selectivity. It was right for 22 of 50 published cases (44%), where always saying “no selectivity” is right for 25. Of the 25 selective cases it got 6 and had 3 backwards, and it called 9 of the other 25 selective. Where all the functionals agreed it was right for 19 of 38. On 24 further cases it got 11, as does that same guess. This tests the slabs, the energies and that rule together, and says nothing of any one energy's accuracy. The simpler comparisons of rates that are given here weren't tested themselves, and neither they nor the methods' agreement should be read as a forecast of whether or where a film grows. Each surface is one small, ideal patch, which is taken to stay as it is. A rate is that of the most reactive site that was found, however scarce, so a face with few such sites can seem as reactive as one with many. Steps, grain boundaries, dirt, later reactions, the precursor's decomposition in the gas and the growth of nuclei are left out, so a ratio of first steps' rates isn't a film's selectivity. This method's transition states missed our check against measurements: r²SCAN+rVV10 put 18 of 19, mostly of small molecules on silicon and metals, lower against the gas than experiments do, and was off by 0.38 eV on average (76% of their mean size, or 3.7 decades in a rate at 250 °C), and rev-vdW-DF2 by 0.30 eV (59%). A second check judged r²SCAN+rVV10's mean errors by pass marks that we fixed beforehand. Its measurements are mostly of small molecules, and its desorptions mostly of weakly bound ones, near 200 K. The 55 free-energy barriers to desorption from metals were 22% off, mostly too high, which passes, but is no better than guessing one value for all (rev-vdW-DF2 was 30% off, mostly too low, and misses). Without Au and Ag r²SCAN+rVV10's error is 32%, which would miss. The 31 on bare oxides and graphite were 18% off, which passes (rev-vdW-DF2 was 29% off, and misses). The 20 prefactors of desorption were 1.5 decades off, mostly too high, which only just passes, but is no better than guessing one value for all. The 16 free-energy barriers to a first reaction on metals were 26% off, mostly too low, which misses (rev-vdW-DF2 was 26% off, mostly too low, and misses). The 14 free-energy barriers to a layer's decomposition on metals were 51% off, mostly too high, which misses, and is no better than guessing one value for all (rev-vdW-DF2 was 50% off, and misses). The worst was four times too high, in a perfect layer that left its fragments no free site, and 3 more layers gave no value. The 10 chances that a precursor reacts at a collision were 4.2 decades off, too high in 8, which misses, and is no better than guessing one value for all (rev-vdW-DF2 was 4.0 decades off, too high in 8, and misses). About half of those references are our estimates from the dose that saturates a face, whereas the calculation is for its best site. The 12 chances that H₂ or CH₄ reacts at a collision with a metal were 1.6 decades off, too high in 12, which passes (rev-vdW-DF2 was 1.0 decades off, too high in 10, and passes). The 43 full layers' densities were 27% off, which misses. On metals the outcome was right for 42 of 43 molecules that react on heating, and 18 of 27 that leave whole, which misses. Another 5 of its slowest cases hadn't ended. No rate was checked for a precursor of Mo, Ru or Hf, on a native oxide, or for any precursor on a layer. The Al₂O₃ slab isn't in its lowest form. The values here count from the slab as it was prepared, unless they say otherwise.", "definitions": "Energies are electronic ones, in eV, with no zero-point term. A binding energy, a top and a reaction energy count from the surface and the molecule apart, and are negative where they lie lower. A reaction's top is its highest saddle, or what stands in for one, and its products may lie higher still. Its barrier is that top above the whole molecule's bound state, as it's given. No barrier was searched between that state and the gas or a path's start, so the desorption barrier is taken as the binding's size. A reaction's values are those of the site where its path was followed, and its product may lie lower at another. A table of the fastest reaction's rates takes each method's own fastest at each temperature. But on a layer each reaction's way in from the gas was followed too, and gives the top where it's the harder step. A layer's loss counts from the intact layer, with any co-reactant apart. It's that of one of the better-held molecules, so a weaker one may go sooner, and the last ones later. A method that has no value for it is given r²SCAN+rVV10's in the fates. Those and the uptakes are a freshly dosed layer's, before any co-reactant. A star marks what is bound to the surface, and ·H a molecule or ligand that has taken up a hydrogen.", "rates": {"about": "Rates are by transition-state theory, from each named method's energies on r²SCAN+rVV10's structures, with a value for each temperature. The spread is the range of the methods' logarithms. rev-vdW-DF2 and optB88-vdW are close kin, so their agreement shows little. Gases are ideal, with their translation, rigid rotation, symmetry number and spin. Calculated vibrations are r²SCAN+rVV10's harmonic ones, of the whole molecule and of the surface's light atoms that it engages. A small imaginary one counts as real, and any under 50 cm⁻¹ is raised to that. Estimated vibrations come from a rule of ours, which turns a gas's rigid motions into soft vibrations and is fitted to calculated ones, so their prefactors are only typical ones. On 919 calculated states, most of them outside that fit, it misses the free energy's thermal part by 12% on average (about 13-fold in a rate at 280 °C), and by far more with bulky ligands, so it's shifted to match a like calculated state where there is one. For a bulky precursor that is bonded or reacting on an insulator's layer, that shift instead comes from fits of ours to how tightly its structure is held, made on about 4,000 calculated states. With each face left out in turn, they miss those states' thermal part by 5% on average (about threefold in a rate at 250 °C). They're less sure in the most crowded states, and at a top that is no saddle. On a conductor's layer the same fits are used, and are less sure, since they were made on insulators. They're corrected there by half of their mean miss on the clean face, for that precursor or else for others. Every site is taken to cover 0.2 nm², to match the calculated one, to ignore its neighbours and to trap each molecule that strikes it while it's empty. Desorption follows from that by detailed balance. “At once” marks a constant over kT/h, about 10¹³ s⁻¹, where this theory fails and no spread is given. A reaction's rate is how fast an unreacted site is converted for good, if that were its only reaction. A product can fall back until its by-product leaves, or until a further step uses it up, which is assumed to take a second. Only the time that a site spends unreacted is counted, unless a reaction's note says otherwise, so a rate can exceed that step's. A layer's group that leaves as a molecule counts as lost only once it's in the gas. An H atom that splits off an arriving molecule on a metal is assumed not to return. The rate includes the wait for a molecule, so it can't exceed the collisions, and methods that all reach that limit may still differ on the barrier. Tunnelling, other conformers and a weakly bound molecule's free gliding are left out, so the spread isn't the whole error. These are single steps on an ideal face, and not rates of growth.", "celsius": [150, 250, 350], "pressures_Pa": {"inhibitor": 100, "co-reactant": 100}}, "surfaces": {"TiN(100)": {"is": "bare TiN(100)", "work_function_eV": {"r²SCAN+rVV10": 2.79}}, "Al₂O₃": {"is": "amorphous Al₂O₃ with 7.2 OH per nm²", "note": "This is one patch of 1.1 nm² of one glass, whose sites differ from each other and from other patches'.", "slab's_band_edges_from_the_vacuum_eV": {"r²SCAN+rVV10": {"highest_filled": -6.72, "lowest_empty": -2.14}, "HSE06-D3(BJ)": {"highest_filled": -7.6, "lowest_empty": -1.92}}}}, "precursor_on_the_clean_surfaces": {"TiN(100)": {"cell": "1.16 nm², 104 atoms before the gas, 3×3 k-points and 540 eV", "whole_molecule": {"held_by": "1 bond between its N and the face's Ti and 3 bonds between its O and the face's Ti", "shortest_distances_Å": {"its N to the face's Ti": 1.99, "its O to the face's Ti": 2.03}, "its_most_stretched_bond": "N–O, by 11%", "bader_charge_of_the_bound_molecule_e": -1.47, "binding_energy_eV": {"r²SCAN+rVV10": -2.95, "rev-vdW-DF2": -2.28, "optB88-vdW": -2.58, "spread": "0.67 eV (23%)"}, "vibrations": "calculated", "desorption": {"log10_prefactor_per_second_at_250_C": 20.6, "log10_rate_constant_per_second": {"r²SCAN+rVV10": [-14.1, -7.4, -2.9], "rev-vdW-DF2": [-6.1, -0.9, 2.5], "optB88-vdW": [-9.7, -3.9, 0.1], "spread": [8.0, 6.5, 5.4]}}}, "fastest_reaction_by_r²SCAN+rVV10_at_250_C": {"equation": "Mo(MeCp)(CO)₂(NO) → O* + C₈H₇MoNO₂*", "doubts": ["Some of these results are doubtful; see the notes after them."], "sort": "scission of its N–O bond", "lengths_at_its_top_Å": {"N–O, parting": 1.73}, "bader_charge_of_the_gas's_atoms_at_its_end_e": -2.4, "reaction_energy_eV": {"r²SCAN+rVV10": -4.46, "rev-vdW-DF2": -3.53, "optB88-vdW": -3.98, "spread": "0.93 eV (21%)"}, "vibrations": "calculated", "log10_prefactor_per_second_at_250_C": 13.2, "notes_on_the_results": {"doubts": ["Its reaction energy is that of a lower form of the product, to which no way was calculated."]}}, "other_reactions": [{"equation": "Mo(MeCp)(CO)₂(NO) → Mo(MeCp)(CO)(NO)* + CO*", "no_result": "DFT followed it, but its top, its product or its rate was unsound, so its values are left out. As calculated it wasn't clearly faster than those that are given, though it might be."}, {"equation": "Mo(MeCp)(CO)₂(NO) → Mo(MeCp)(CO)₂* + NO*", "doubts": ["Some of these results are doubtful; see the notes after them."], "r²SCAN+rVV10": {"reaction_energy_eV": -2.35}, "notes_on_the_results": {"doubts": ["At 250 °C its product mostly falls back.", "Its reaction energy is that of a lower form of the product, to which no way was calculated."]}}]}, "Al₂O₃": {"cell": "1.11 nm², 111 atoms before the gas, 1×1 k-points and 540 eV", "whole_molecule": {"held_by": "1 bond between its O and the face's Al", "shortest_distances_Å": {"its O to the face's Al": 2.09}, "bader_charge_of_the_bound_molecule_e": 0.0, "binding_energy_eV": {"r²SCAN+rVV10": -1.1, "rev-vdW-DF2": -0.94, "optB88-vdW": -1.22, "HSE06-D3(BJ)": -1.19, "ωB97M-V": -1.27, "spread": "0.33 eV (30%)"}, "vibrations": "calculated", "desorption": {"log10_prefactor_per_second_at_250_C": 18.5, "log10_rate_constant_per_second": {"r²SCAN+rVV10": [6.7, 8.9, 10.4], "rev-vdW-DF2": [8.6, 10.5, 11.8], "optB88-vdW": [5.2, 7.7, 9.4], "HSE06-D3(BJ)": [5.6, 8.1, 9.7], "ωB97M-V": [4.6, 7.3, 9.1], "spread": [4.0, 3.2, 2.7]}}}, "fastest_reaction_by_r²SCAN+rVV10_at_250_C": {"equation": "Mo(MeCp)(CO)₂(NO) → Mo(MeCp)(CO)(NO)* + CO", "sort": "loss of its CO to the gas", "lengths_at_its_top_Å": {"Mo–C, parting": 2.54, "Mo–O, forming": 2.17}, "reaction_energy_with_the_by_product_in_the_gas_eV": {"r²SCAN+rVV10": -0.05, "rev-vdW-DF2": 0.16, "optB88-vdW": -0.09, "HSE06-D3(BJ)": -0.17, "ωB97M-V": -0.63, "spread": "0.79 eV"}, "desorption_barrier_of_the_by_product_eV": {"r²SCAN+rVV10": 0.22, "rev-vdW-DF2": 0.19, "optB88-vdW": 0.25, "HSE06-D3(BJ)": 0.21, "ωB97M-V": 0.2, "spread": "0.06 eV (27%)"}, "vibrations": "calculated", "log10_prefactor_per_second_at_250_C": 11.9}, "other_reactions": [{"equation": "O–H* + Mo(MeCp)(CO)₂(NO) → O–Mo(CO)₂(NO)* + MeCpH", "doubts": ["Some of these results are doubtful; see the notes after them."], "r²SCAN+rVV10": {"reaction_energy_with_the_by_product_in_the_gas_eV": 0.77, "the_same_with_the_product_settled_to_a_lower_form_which_the_rates_do_not_use_eV": 0.52}, "notes_on_the_results": {"doubts": ["A stretch of its way has no located saddle, and a higher one may lie there.", "Its rate has the by-product leave before the product takes its settled form, which has more bonds to the face. If the two go together, the reaction may last more readily than its rate says, by up to 1.1 decades in r²SCAN+rVV10 at 250 °C.", "On its path the molecule comes near its periodic image, so the values include that contact."]}}]}}, "inhibitor_on_the_clean_surfaces": {"TiN(100)": {"cell": "1.16 nm², 104 atoms before the gas, 3×3 k-points and 510 eV", "whole_molecule": {"held_by": "2 bonds between its N and the face's Ti", "shortest_distances_Å": {"its N to the face's Ti": 2.5}, "its_most_stretched_bond": "Si–N, by 4%", "bader_charge_of_the_bound_molecule_e": -0.07, "binding_energy_eV": {"r²SCAN+rVV10": -1.43, "rev-vdW-DF2": -1.17}, "vibrations": "calculated", "desorption": {"log10_prefactor_per_second_at_250_C": 20.5, "log10_rate_constant_per_second": {"r²SCAN+rVV10": [4.8, 7.8, 9.8], "rev-vdW-DF2": [7.9, 10.3, 11.9], "optB88-vdW": [5.2, 8.2, 10.1], "spread": [3.1, 2.5, 2.1]}}}, "fastest_reaction_by_r²SCAN+rVV10_at_250_C": {"equation": "SiMe₂(NMe₂)₂ → SiMe₂(NMe₂)* + NMe₂*", "doubts": ["Some of these results are doubtful; see the notes after them."], "sort": "scission of its Si–NMe₂ bond", "lengths_at_its_top_Å": {"Si–N, parting": 2.28}, "bader_charge_of_the_gas's_atoms_at_its_end_e": 0.17, "reaction_energy_eV": {"r²SCAN+rVV10": -1.52, "rev-vdW-DF2": -1.19, "optB88-vdW": -1.42, "spread": "0.33 eV (22%)"}, "vibrations": "calculated", "log10_prefactor_per_second_at_250_C": 11.1, "notes_on_the_results": {"doubts": ["Its reaction energy is that of a lower form of the product, to which no way was calculated."]}}, "other_reactions": [{"equation": "SiMe₂(NMe₂)₂ → C₆H₁₇N₂Si* + H*, by C–H scission, with the H going to the face's N", "r²SCAN+rVV10": {"reaction_energy_eV": -0.26}, "notes_on_the_results": {"doubts": ["At 250 °C its product mostly falls back."]}}, {"equation": "SiMe₂(NMe₂)₂ → C₆H₁₇N₂Si* + H*, by C–H scission, on the face's metal atoms", "r²SCAN+rVV10": {"reaction_energy_eV": -1.25}}]}, "Al₂O₃": {"cell": "1.11 nm², 111 atoms before the gas, 1×1 k-points and 540 eV", "whole_molecule": {"held_by": "1 bond between its N and the face's Al and 1 hydrogen bond between its N and the face's H", "shortest_distances_Å": {"its N to the face's Al": 2.14, "its N to the face's H": 1.72}, "its_most_stretched_bond": "Si–N, by 6%", "bader_charge_of_the_bound_molecule_e": 0.06, "binding_energy_eV": {"r²SCAN+rVV10": -1.41, "rev-vdW-DF2": -1.26, "optB88-vdW": -1.57, "ωB97M-V": -1.52}, "vibrations": "calculated", "desorption": {"log10_prefactor_per_second_at_250_C": 21.1, "log10_rate_constant_per_second": {"r²SCAN+rVV10": [6.0, 8.9, 10.8], "rev-vdW-DF2": [7.7, 10.3, 12.0], "optB88-vdW": [4.1, 7.4, 9.6], "HSE06-D3(BJ)": [6.1, 9.0, 10.9], "ωB97M-V": [4.6, 7.8, 9.9], "spread": [3.6, 2.9, 2.4]}}}, "fastest_reaction_by_r²SCAN+rVV10_at_250_C": {"equation": "O–H* + SiMe₂(NMe₂)₂ → O–SiMe₂(NMe₂)* + HNMe₂", "sort": "exchange of its NMe₂ with the face's O–H", "lengths_at_its_top_Å": {"O–H, parting": 1.28, "H–N, forming": 1.19, "Si–O, forming": 2.71}, "desorption_barrier_of_the_by_product_eV": {"r²SCAN+rVV10": 0.49, "rev-vdW-DF2": 0.39, "optB88-vdW": 0.53, "HSE06-D3(BJ)": 0.47, "ωB97M-V": 0.49, "spread": "0.14 eV (29%)"}, "vibrations": "calculated", "log10_prefactor_per_second_at_250_C": 11.7}, "other_reactions": [{"equation": "SiMe₂(NMe₂)₂ → SiMe₂(NMe₂)* + NMe₂*, with one of the face's OH pulled off it and onto the Si in the product's settled form, so that the unit has no bond to the face", "doubts": ["Some of these results are doubtful; see the notes after them."], "r²SCAN+rVV10": {"reaction_energy_eV": -1.44}, "notes_on_the_results": {"doubts": ["One of its bonds parts where no saddle was located, so its saddle is that of another stage.", "Its product is a neutral SiC₄H₁₃NO with no bond to the face, which could desorb. That wasn't calculated, so its rate isn't that of anything's staying, and leaves out any escape before that product falls back.", "Its reaction energy is that of a lower form of the product, to which no way was calculated."]}}]}}, "inhibitor_layers": {"TiN(100)": {"form": "a layer of SiC₄H₁₂N and C₂H₆N from SiMe₂(NMe₂)₂, held by Si–N and N–Ti bonds (SiMe₂(NMe₂)₂ → SiC₄H₁₂N* + C₂H₆N*)", "molecules_in_the_cell": 2, "molecules_per_nm2": 1.1, "height_Å": 4.0, "bonds_to_the_face_of_its_largest_fragment": {"Si–N": {"for_each_molecule": 1.0, "mean_Å": 1.73}, "N–Ti": {"for_each_molecule": 1.0, "mean_Å": 2.36}}, "share_of_the_face_hidden_from_above": 0.72, "widest_opening_from_above_Å": 2.9, "widest_opening_with_one_missing_Å": 9.0, "energy_of_adding_the_first_eV": {"r²SCAN+rVV10": -1.53, "rev-vdW-DF2": -1.19, "optB88-vdW": -1.41, "spread": "0.34 eV (22%)"}, "loss_by_heat": {"equation": "C₄H₁₂NSi* → CH₃* + C₃H₉NSi*", "doubts": ["Only the scission of one of each molecule's Si–C bonds was searched. Its other bonds may part far sooner.", "Some of these results are doubtful; see the notes after them."], "reaction_energy_eV": {"r²SCAN+rVV10": 1.44, "rev-vdW-DF2": 1.49, "optB88-vdW": 1.44, "spread": "0.05 eV (3%)"}, "vibrations": "calculated and estimated", "log10_rate_of_crossing_its_top_per_molecule_per_second": {"r²SCAN+rVV10": [-7.1, -3.3, -0.7], "rev-vdW-DF2": [-7.4, -3.5, -0.9], "optB88-vdW": [-7.6, -3.6, -1.0], "spread": [0.5, 0.3, 0.3]}, "notes_on_the_results": {"doubts": ["By r²SCAN+rVV10 at 250 °C its product mostly falls back, so its rate of crossing is an upper limit on its decomposing by this path.", "In C₄H₁₂NSi* → CH₃* + C₃H₉NSi* nothing was followed to the gas. Its products lie where the path ended, which may be far above their lowest places. So the molecule may decompose nearly as fast as it crosses that top."]}}, "loss_by_H₂": {"equation": "C₄H₁₂NSi* + H₂ → C₄H₁₃NSi + H*", "reaction_energy_with_the_by_product_in_the_gas_eV": {"r²SCAN+rVV10": 2.09, "rev-vdW-DF2": 1.86, "optB88-vdW": 2.05, "spread": "0.23 eV (11%)"}, "vibrations": "calculated", "log10_rate_per_molecule_per_second": {"r²SCAN+rVV10": [-24.6, -19.1, -15.4], "rev-vdW-DF2": [-23.7, -18.4, -14.8], "optB88-vdW": [-23.7, -18.4, -14.8], "spread": [0.9, 0.7, 0.6]}, "notes_on_the_results": {"doubts": ["Bonds other than its own changed too, and the energies include that."]}}}, "Al₂O₃": {"form": "a layer of SiC₄H₁₂N from SiMe₂(NMe₂)₂, held by Si–O bonds, in place of some of the face's H (SiMe₂(NMe₂)₂ + H* → SiC₄H₁₂N* + C₂H₇N)", "molecules_in_the_cell": 2, "molecules_per_nm2": 1.8, "height_Å": 3.6, "bonds_to_the_face": {"Si–O": {"for_each_molecule": 1.0, "mean_Å": 1.65}}, "hydrogen_bonds": {"the face's O–H to its N": {"for_each_molecule": 1.0, "mean_Å": 2.12}}, "share_of_the_face_hidden_from_above": 0.73, "widest_opening_from_above_Å": 3.0, "widest_opening_with_one_missing_Å": 7.0, "face's_protons_left_in_the_cell": {"O–H": 6}, "energy_of_adding_the_first_eV": {"r²SCAN+rVV10": -1.49, "rev-vdW-DF2": -1.36, "optB88-vdW": -1.55, "HSE06-D3(BJ)": -1.55, "ωB97M-V": -1.46, "spread": "0.19 eV (13%)"}, "loss_by_heat": {"equation": "C₄H₁₂NOSi* + H* → C₄H₁₃NOSi", "doubts": ["Some of these results are doubtful; see the notes after them."], "note": "In r²SCAN+rVV10 its top is crossed far faster than this, and the rate is set by the escape of what leaves.", "reaction_energy_with_the_by_product_adsorbed_eV": {"r²SCAN+rVV10": 0.38, "rev-vdW-DF2": 0.32, "optB88-vdW": 0.3, "HSE06-D3(BJ)": 0.41, "ωB97M-V": 0.39, "spread": "0.11 eV (29%)"}, "reaction_energy_with_the_by_product_in_the_gas_eV": {"r²SCAN+rVV10": 1.76, "rev-vdW-DF2": 1.56, "optB88-vdW": 1.81, "HSE06-D3(BJ)": 1.86, "ωB97M-V": 1.78, "spread": "0.30 eV (17%)"}, "vibrations": "calculated", "log10_rate_per_molecule_per_second": {"r²SCAN+rVV10": [-0.3, 3.5, 6.0], "rev-vdW-DF2": [2.1, 5.4, 7.7], "optB88-vdW": [-0.9, 3.0, 5.6], "HSE06-D3(BJ)": [-1.5, 2.5, 5.2], "ωB97M-V": [-0.5, 3.3, 5.9], "spread": [3.6, 2.9, 2.5]}, "notes_on_the_results": {"doubts": ["The layer is crowded, in that its weakest molecule gains 0.3 eV less than a lone one in r²SCAN+rVV10. Any one molecule's loss can relieve that, so a fast loss may only thin the layer."]}}, "loss_by_H₂": {"equation": "C₄H₁₂NOSi* + H₂ → C₄H₁₃NOSi + H*", "doubts": ["Where a top has no imaginary vibration, its softest one is taken as the reaction's.", "Some of these results are doubtful; see the notes after them."], "reaction_energy_with_the_by_product_in_the_gas_eV": {"r²SCAN+rVV10": 2.37, "rev-vdW-DF2": 2.23, "optB88-vdW": 2.53, "HSE06-D3(BJ)": 2.31, "ωB97M-V": 2.36, "spread": "0.30 eV (13%)"}, "vibrations": "calculated", "log10_rate_per_molecule_per_second": {"r²SCAN+rVV10": [-19.6, -15.1, -12.2], "rev-vdW-DF2": [-19.4, -15.1, -12.1], "optB88-vdW": [-15.6, -12.5], "HSE06-D3(BJ)": [-18.8, -14.5, -11.6], "ωB97M-V": [-19.1, -14.6, -11.7]}, "notes_on_the_results": {"doubts": ["Its top has no imaginary vibration among the atoms that were moved, so it's very flat, or needs more of the face to move.", "The layer is crowded, in that its weakest molecule gains 0.3 eV less than a lone one in r²SCAN+rVV10. Any one molecule's loss can relieve that, so a fast loss may only thin the layer."]}}}}, "precursor_on_a_full_layer": {"TiN(100)": {"note": "These take the layer as given, though r²SCAN+rVV10 doesn't show it to stay at 350 °C.", "cell": "1.78 nm², with 214 atoms in the slab and its layer, 2×2 k-points and a cutoff of 540 eV", "not_searched": ["No further reaction was searched, since in the learned potential the precursor reacts freely with the face itself."], "whole_molecule": {"held_by": "bonding of its O to the face's Ti", "shortest_distances_Å": {"its O to the face's Ti": 1.84}, "height_of_its_Mo_above_the_undisturbed_layer's_highest_heavy_atom_Å": 1.6, "bader_charge_of_the_bound_molecule_e": -1.3, "binding_energy_eV": {"r²SCAN+rVV10": -1.49, "rev-vdW-DF2": -0.97, "optB88-vdW": -1.37, "spread": "0.52 eV (35%)"}, "vibrations": "estimated", "desorption": {"log10_prefactor_per_second_at_250_C": 19.3, "log10_rate_constant_per_second": {"r²SCAN+rVV10": [2.3, 5.6, 7.8], "rev-vdW-DF2": [8.5, 10.6, 12.0], "optB88-vdW": [3.8, 6.8, 8.8], "spread": [6.2, 5.0, 4.2]}}}, "notes_on_the_results": {"doubts": ["The whole precursor binds more strongly once it has entered between the inhibitors, which is listed as a reaction."]}}, "Al₂O₃": {"note": "These take the layer as given, though r²SCAN+rVV10 doesn't show it to stay at 250 or 350 °C.", "cell": "1.11 nm², with 145 atoms in the slab and its layer, 1×1 k-points and a cutoff of 540 eV", "doubts": ["Some of these results are doubtful; see the notes after them."], "whole_molecule": {"held_by": "hydrogen bonding of its O to the face's H", "shortest_distances_Å": {"its O to the face's H": 2.09}, "height_of_its_Mo_above_the_undisturbed_layer's_highest_heavy_atom_Å": 1.5, "bader_charge_of_the_bound_molecule_e": -0.02, "binding_energy_eV": {"r²SCAN+rVV10": -0.64, "rev-vdW-DF2": -0.54, "optB88-vdW": -0.84, "HSE06-D3(BJ)": -0.67, "ωB97M-V": -0.71, "spread": "0.30 eV (47%)"}, "vibrations": "estimated", "desorption": {"log10_prefactor_per_second_at_250_C": 17.9, "log10_rate_constant_per_second": {"r²SCAN+rVV10": [11.5, 12.8, "at once"], "rev-vdW-DF2": [12.8, "at once", "at once"], "optB88-vdW": [9.2, 10.9, 12.0], "HSE06-D3(BJ)": [11.2, 12.5, "at once"], "ωB97M-V": [10.8, 12.1, 13.1], "spread": [3.6, null, null]}}}, "fastest_reaction_by_r²SCAN+rVV10_at_250_C": {"equation": "[C₄H₁₂NSi]* + Mo(MeCp)(CO)₂(NO) → [C₄H₁₂NSi]Mo(MeCp)(CO)(NO)* + CO, where the inhibitor's group is in square brackets", "doubts": ["Some of these results are doubtful; see the notes after them."], "sort": "an attack at a lone pair of the inhibitor's N", "lengths_at_its_top_Å": {"Mo–C, parting": 2.46, "Mo–N, forming": 2.65}, "reaction_energy_with_the_by_product_in_the_gas_eV": {"r²SCAN+rVV10": 1.02, "rev-vdW-DF2": 1.11, "optB88-vdW": 0.87, "HSE06-D3(BJ)": 0.92, "ωB97M-V": 0.47, "spread": "0.64 eV (63%)"}, "desorption_barrier_of_the_by_product_eV": {"r²SCAN+rVV10": 0.19, "rev-vdW-DF2": 0.17, "optB88-vdW": 0.24, "HSE06-D3(BJ)": 0.18, "ωB97M-V": 0.19, "spread": "0.07 eV (37%)"}, "vibrations": "estimated", "log10_prefactor_per_second_at_250_C": 12.1, "notes_on_the_results": {"doubts": ["Its saddle wasn't followed down to the reactants and the products."]}}, "other_reactions": [{"equation": "Mo(MeCp)(CO)₂(NO) → Mo(MeCp)(CO)(NO)* + CO", "doubts": ["Some of these results are doubtful; see the notes after them."], "r²SCAN+rVV10": {"reaction_energy_with_the_by_product_in_the_gas_eV": 0.9}, "notes_on_the_results": {"doubts": ["Its saddle wasn't followed down to the reactants and the products.", "Other bonds changed too, or an inhibitor was pushed up, and the energies include that."]}}, {"equation": "O–H* + Mo(MeCp)(CO)₂(NO) → O–Mo(CO)₂(NO)* + MeCpH", "doubts": ["Some of these results are doubtful; see the notes after them."], "r²SCAN+rVV10": {"reaction_energy_with_the_by_product_in_the_gas_eV": 1.06}, "notes_on_the_results": {"doubts": ["Its saddle wasn't followed down to the reactants and the products."]}}], "notes_on_the_results": {"doubts": ["D3's coefficients for Mo switch near these structures, by a step of about 0.12 eV for each such atom, so HSE06-D3(BJ)'s values are less sure."]}}}, "precursor_on_a_layer_with_one_molecule_missing": {"TiN(100)": {"note": "These take the layer as given, though r²SCAN+rVV10 doesn't show it to stay at 350 °C.", "cell": "1.78 nm², with 187 atoms in the slab and its layer, 2×2 k-points and a cutoff of 540 eV", "not_searched": ["No further reaction was searched, since in the learned potential the precursor reacts freely with the face itself."], "whole_molecule": {"held_by": "bonding of its N to the face's Ti and bonding of its O to the face's Ti", "shortest_distances_Å": {"its O to the face's Ti": 2.03, "its N to the face's Ti": 1.97}, "height_of_its_Mo_above_the_undisturbed_layer's_highest_heavy_atom_Å": 0.5, "bader_charge_of_the_bound_molecule_e": -1.6, "binding_energy_eV": {"r²SCAN+rVV10": -3.07, "rev-vdW-DF2": -2.4, "optB88-vdW": -2.77, "spread": "0.67 eV (22%)"}, "vibrations": "estimated", "desorption": {"log10_prefactor_per_second_at_250_C": 19.6, "log10_rate_constant_per_second": {"r²SCAN+rVV10": [-16.2, -9.3, -4.7], "rev-vdW-DF2": [-8.2, -2.9, 0.7], "optB88-vdW": [-12.6, -6.4, -2.3], "spread": [8.0, 6.4, 5.4]}}}, "fastest_reaction_by_r²SCAN+rVV10_at_250_C": {"equation": "Mo(MeCp)(CO)₂(NO) → O* + C₈H₇MoNO₂*", "doubts": ["Some of these results are doubtful; see the notes after them."], "sort": "scission of its N–O bond", "lengths_at_its_top_Å": {"N–O, parting": 1.71}, "reaction_energy_eV": {"r²SCAN+rVV10": -3.56, "rev-vdW-DF2": -2.78, "optB88-vdW": -3.33, "spread": "0.78 eV (22%)"}, "vibrations": "estimated", "log10_prefactor_per_second_at_250_C": 12.5, "notes_on_the_results": {"doubts": ["Its saddle wasn't followed down to the reactants and the products."]}}}, "Al₂O₃": {"note": "These take the layer as given, though r²SCAN+rVV10 doesn't show it to stay at 250 or 350 °C.", "cell": "1.11 nm², with 128 atoms in the slab and its layer, 1×1 k-points and a cutoff of 540 eV", "doubts": ["Some of these results are doubtful; see the notes after them."], "whole_molecule": {"held_by": "bonding of its O to the face's Al", "shortest_distances_Å": {"its O to the face's Al": 2.09}, "height_of_its_Mo_above_the_undisturbed_layer's_highest_heavy_atom_Å": 0.0, "bader_charge_of_the_bound_molecule_e": -0.03, "binding_energy_eV": {"r²SCAN+rVV10": -1.07, "rev-vdW-DF2": -0.88, "optB88-vdW": -1.21, "HSE06-D3(BJ)": -1.09, "ωB97M-V": -1.25, "spread": "0.37 eV (35%)"}, "vibrations": "estimated", "desorption": {"log10_prefactor_per_second_at_250_C": 18.1, "log10_rate_constant_per_second": {"r²SCAN+rVV10": [6.5, 8.8, 10.2], "rev-vdW-DF2": [8.8, 10.6, 11.8], "optB88-vdW": [4.9, 7.4, 9.1], "HSE06-D3(BJ)": [6.3, 8.6, 10.1], "ωB97M-V": [4.4, 7.0, 8.8], "spread": [4.4, 3.6, 3.0]}}}, "fastest_reaction_by_r²SCAN+rVV10_at_250_C": {"equation": "Mo(MeCp)(CO)₂(NO) → Mo(MeCp)(CO)(NO)* + CO", "doubts": ["Some of these results are doubtful; see the notes after them."], "sort": "loss of its CO to the gas", "lengths_at_its_top_Å": {"Mo–C, parting": 2.37, "Mo–O, forming": 2.22}, "reaction_energy_with_the_by_product_in_the_gas_eV": {"r²SCAN+rVV10": -0.18, "rev-vdW-DF2": 0.03, "optB88-vdW": -0.31, "HSE06-D3(BJ)": -0.32, "ωB97M-V": -0.81, "spread": "0.84 eV (467%)"}, "desorption_barrier_of_the_by_product_eV": {"r²SCAN+rVV10": 0.13, "rev-vdW-DF2": 0.07, "optB88-vdW": 0.15, "HSE06-D3(BJ)": 0.1, "ωB97M-V": 0.08, "spread": "0.08 eV (62%)"}, "vibrations": "calculated and estimated", "log10_prefactor_per_second_at_250_C": 11.9, "notes_on_the_results": {"doubts": ["Its saddle wasn't followed down to the reactants and the products.", "Other bonds changed too, or an inhibitor was pushed up, and the energies include that."]}}, "other_reactions": [{"equation": "O–H* + Mo(MeCp)(CO)₂(NO) → O–Mo(CO)₂(NO)* + MeCpH", "doubts": ["Some of these results are doubtful; see the notes after them."], "r²SCAN+rVV10": {"reaction_energy_with_the_by_product_in_the_gas_eV": 0.66}, "notes_on_the_results": {"doubts": ["Other bonds changed too, or an inhibitor was pushed up, and the energies include that."]}}, {"equation": "[C₄H₁₂NSi]* + Mo(MeCp)(CO)₂(NO) → [C₄H₁₂NSi]Mo(MeCp)(CO)(NO)* + CO, where the inhibitor's group is in square brackets", "doubts": ["Some of these results are doubtful; see the notes after them."], "r²SCAN+rVV10": {"reaction_energy_with_the_by_product_in_the_gas_eV": 0.77}, "notes_on_the_results": {"doubts": ["Its saddle wasn't followed down to the reactants and the products."]}}], "notes_on_the_results": {"doubts": ["D3's coefficients for Mo switch near these structures, by a step of about 0.10 eV for each such atom, so HSE06-D3(BJ)'s values are less sure."]}}}, "comparison": {"about": "These are calculated steps on ideal slabs, and no forecast of whether or where a film grows, even where the methods agree. A rule that we built on such steps called 22 of 50 published cases of selective deposition rightly (44%), where always saying “no selectivity” gets 25. What follows comes from the same states as the rates above. The precursor's uptake is how often an empty site gains it for at least a second. Where the bound molecule stays that long, every collision is assumed to count, less any that a calculated saddle before that state turns back. Otherwise it's the collisions times the chance of its likeliest reaction that leaves its central atom there. It has a range where a product can fall back or carry that atom off, or where the whole molecule, if it ignored its neighbours, would fill most sites but leaves within a second, as the further step that uses that state up takes a second or no time. Where r²SCAN+rVV10 has a by-product leave within that second, its calculated exit is the further step, and gives no range. By our own criterion the inhibitor stays where a lone molecule takes the layer's form within 100 s at 100 Pa, and then can't return to the gas within a second. A form that loses an H to a metal, or an acidic one to a bare metallic nitride's N or a metal's adsorbed O (whose hop to the metal is assumed), stays instead unless it's over 0.2 eV uphill in free energy, with that H adsorbed or gone as H₂ at 0.1 Pa, and always where we lack the H's energy. The layer is then taken to be complete, unless heat removes one of its molecules, or takes one over the top of a scission on a metal (other than a β hydrogen's), within a second, which may only thin it, and the precursor then has no rate. Nor has it where a form that wouldn't last crosses such a top, or loses one of two fragments other than H, sooner than it returns to the gas. Otherwise, where no form stays the surface is taken to be clean, though a few molecules may still break there, and where only another form does, whose layer wasn't calculated, the precursor has no rate. A layer is full by our own cut-off on what a further molecule gains, and a missing molecule's site is as it was before the inhibitor came. Further bonds, cross-links and reactions of a molecule's leftover ligands are left out, and only a few sorts of loss were searched. A form that has given off a by-product is assumed not to return, though on a hydroxylated oxide it might, by taking a neighbouring OH's proton.", "the_inhibitor's_fate": {"TiN(100)": {"note": "These leave out a possible way of decomposing, which wasn't searched.", "r²SCAN+rVV10": ["stays", "stays", "doesn't stay"], "rev-vdW-DF2": ["reacts too slowly to stay", "doesn't stay", "doesn't stay"], "optB88-vdW": ["stays", "stays", "doesn't stay"]}, "Al₂O₃": {"r²SCAN+rVV10": ["stays", "thins or decomposes", "thins or decomposes"], "rev-vdW-DF2": ["thins or decomposes", "thins or decomposes", "thins or decomposes"], "optB88-vdW": ["stays", "thins or decomposes", "thins or decomposes"], "HSE06-D3(BJ)": ["stays", "thins or decomposes", "thins or decomposes"], "ωB97M-V": ["stays", "thins or decomposes", "thins or decomposes"]}}, "log10_of_the_precursor's_uptake_on_TiN(100)_over_that_on_Al₂O₃": {"without the inhibitor": {"r²SCAN+rVV10": [8.9, 8.4, 8.0], "rev-vdW-DF2": [10.3, 9.2, 8.6], "optB88-vdW": [7.7, 6.7, 6.2], "spread": [2.6, 2.5, 2.4]}}, "at_250_C": {"the inhibitor": "By r²SCAN+rVV10, on TiN(100) the inhibitor stays, and on Al₂O₃ it thins or decomposes. On TiN(100) the layer may decompose far sooner than calculated, by a scission that wasn't searched. On TiN(100) each of its molecules keeps a reactive group on its Si, whose further reactions are left out. On Al₂O₃ heat removes a better-held molecule of the layer in about 10^-3 s (C₄H₁₂NOSi* + H* → C₄H₁₃NOSi, +1.8 eV). What that leaves can differ from the calculated gap. By rev-vdW-DF2, on TiN(100) it doesn't stay.", "without the inhibitor": "By r²SCAN+rVV10, on TiN(100) the precursor binds by 3.0 eV and stays, and is assumed to be taken up at every collision, which is an upper limit, as any barrier on its way in is left out. On Al₂O₃ the precursor is taken up by reacting (Mo(MeCp)(CO)₂(NO) → Mo(MeCp)(CO)(NO)* + CO), at about 10^-4 s⁻¹. Its calculated uptake is at least tenfold faster on TiN(100) by all 3 methods."}}, "run_times": {"about": "Measured hours of all the calculations that this pair draws on, most of which other records share. A card is a GPU.", "programs": ["dft", "dft", "PET-MAD-S 1.6.0", "dft-python", "simple-dftd3 1.7"], "r²SCAN+rVV10": {"core_hours": 2117.52}, "rev-vdW-DF2": {"core_hours": 163.64}, "optB88-vdW": {"core_hours": 181.62}, "HSE06-D3(BJ)": {"core_hours": 52.47, "card_hours": 0.16}, "ωB97M-V": {"core_hours": 252.34, "card_hours": 0.25}, "searches, and other runs": {"core_hours": 978.79, "card_hours": 0.36}}}